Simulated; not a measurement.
{"film": "amorphous In–Ga oxide (In:Ga = 1:2)", "defect": "one added H", "method": "Plane-wave PAW DFT in VASP 6.6.1, with the potentials In_d, Ga_d_GW, Zn, O and H, at 450 eV, in a periodic amorphous cell of about 72 metal atoms, made self-consistent at the one k-point (¼, ¼, ¼). Each run begins with a rough one in PBEsol, which in a charged cell gives a BRMIX warning, as it starts from neutral atoms. Every run is a single point at a structure that r²SCAN relaxed in our DFT code, in a cell that a learned potential had quenched. A defect's structure is a minimum from a search about one site. It needn't be the lowest there, nor its charge the stable one. The cell has one defect for about 100 O, and a uniform background cancels any charge. Its O are matched to the perfect film's by the least movement, which also names any vacant site, and a distance from the defect is from the nearest of that site and its H. r²SCAN and LAK are meta-GGAs, and HSE06 is a screened hybrid. A shift is a core electron's binding energy, as XPS sees it, less its element's mean in the perfect cell. An initial-state shift has no hole, and is that of the depth of r²SCAN's 1s level, for the metals too. A shift with the hole comes from the cost in total energy of taking an electron from one atom's O 1s, In 3d, Ga 2p or Zn 2p shell and out of the cell, while the valence electrons relax, without spin, and the atoms and the other core electrons are held. That cost less the 1s level's depth is set against its mean over eight O, or two atoms of that metal, drawn at random from the perfect cell, and the difference is added to the initial-state shift. A defect's cell is aligned with the perfect one on the levels of the half of the atoms that lie furthest from the defect. The atoms described are any hydroxyl's O, the nearest metal to any H on metal and, where electrons are trapped, the nearby metal or pair of metals whose spheres gain most s electrons in r²SCAN. Beside an H, those must also match the metals that hold the electrons in our DFT code. If that leaves no O or no metal, the most changed one is added, which is that within 4 Å whose 1s level the defect moves most, up or down. In, Ga and Zn count as bonded to O within 2.65, 2.35 and 2.5 Å, and to H within 2.45, 2.2 and 2.25, and H to O within 1.3.", "film's_making": "The film is modelled by 8 cubic, periodic and stoichiometric cells of 180 atoms, with no surface and no hydrogen of their own. A learned potential cooled each from a melt, at 10 K/ps from 1,900 to 700 K, at no pressure. r²SCAN relaxed the cells to zero pressure, though a cube keeps a shear stress of about 1 GPa, and aged them: it put a vacancy (neutral, and +2) or a proton at each O, or a hydride beside each metal atom, relaxed, undid that and relaxed again, and kept any form that was over 0.04 eV lower with no O–O or metal–metal bond. A wider search can still find lower ones. A sputtered or ALD film isn't made so, and its structure may differ.", "known_errors": "An initial-state shift can have the wrong sign beside a defect: in our first 450 or so defects, r²SCAN's hole added 0.4 to 1.0 eV at a hydroxyl, and took 0.3 to 1.0 eV from a metal with trapped electrons, 0.2 ± 0.1 from a hydride's metal and 0.1 ± 0.2 from an O beside a vacancy. Beside a charged defect that was alone, with no free carriers, the shifts would be roughly 0.2 eV higher for each positive charge and lower for each negative one, which can be 100% of them, and that isn't added. The few drawn atoms leave the zero of the shifts with a hole unsure by about 0.04 eV, or 8% of a shift of 0.5 eV. In five defects' cells, a cutoff of 600 eV or four k-points moved r²SCAN's shifts by at most 0.01 eV, or 2% of their mean size. Between gases, such shifts were within about 5% of those of PySCF with all electrons, though each metal had only two or three gases. No larger cell was tried, and no second code has repeated a film.", "lab_check": "Against hydroxyls' measured O 1s shifts in eight crystalline hydroxides and oxyhydroxides, r²SCAN's were 14% (0.16 eV) off on average, mostly too small, which passes our bar of 25%. LAK's and HSE06's were 12% off. In amorphous InGaZnO₄, ZnGa₂O₄ and ZnAl₂O₄, seven separations of O 1s from a metal's line, less the same in that metal's own oxide, were 92% (0.23 eV) off in r²SCAN, which misses that bar, though the sources themselves scatter by 0.1 to 0.3 eV. The shifts of metal–metal bonds in GaSe and InSe had the right sign and were 33% too small, but are too few for a test. No shift at a vacancy or a hydride was checked.", "series": "XPS shifts: added H atoms in amorphous In–Ga oxide (In:Ga = 1:2)", "cell": {"name": "cell 4, site 120", "atoms_with_no_defect": "In24 Ga48 O108", "side_Å": 13.1, "film's_density_g/cm³": 5.82}, "charge": "−1", "hydrogen_is": "H on metal", "atoms_within_4_Å_of_the_defect_or_described_below,_by_their_numbers_in_this_cell,_xyz_in_Å": "H 180: 0.00 0.00 0.00; Ga 30: 0.94 -0.64 1.03; Ga 47: -1.10 -1.07 -2.03; O 99: -0.76 -2.35 -0.69; O 92: -1.76 1.26 1.42; O 144: 2.58 0.18 0.57; O 88: -2.42 -0.05 -1.08; O 161: -0.12 0.48 -2.63; O 152: -0.08 -0.50 2.68; Ga 51: -1.90 -0.40 2.30; O 109: 1.44 -2.41 1.27; Ga 41: -2.66 1.65 -0.27; O 177: 2.18 -0.75 -2.19; Ga 46: -0.56 2.23 -2.39; Ga 70: 1.91 1.08 -2.51; O 155: 1.16 2.64 -1.68; Ga 37: -0.59 2.47 2.19; O 73: -1.56 2.97 -1.03; O 85: -3.02 -1.38 1.18; O 125: 1.11 2.94 1.65; Ga 64: -2.20 -2.80 0.34; O 81: 0.15 -2.27 -2.93; Ga 44: 3.61 -0.44 -0.99", "about_this_form": ["This form came from a search for H on metal, which usually isn't the lowest at this charge: in r²SCAN a hydroxyl beside a metal–metal bond is often lower."], "atoms": [{"line": "O 1s of atom 99", "is": "the most changed O within 4 Å", "neighbours_(and_how_many_O_each_metal_has)": "Ga at 1.82 Å (4 O), Ga at 1.89 Å (5 O), Ga at 1.99 Å (5 O)", "from_the_defect_Å": 2.56, "in_the_perfect_film": "Ga at 1.89 Å (4 O), Ga at 1.91 Å (4 O), Ga at 1.93 Å (5 O)", "moved_from_there_Å": 0.88, "initial-state_shift_in_r²SCAN_eV": -0.43, "of_which_the_change_from_the_perfect_film_eV": -0.6, "shift_with_the_hole_eV": {"r²SCAN": -0.27, "LAK": -0.31, "HSE06": -0.29}}, {"line": "Ga 2p of atom 30", "is": "the nearest metal to an H on metal", "neighbours": "O at 1.86, 1.88 and 1.94 Å; H at 1.54 Å; nearest metal Ga at 3.12 Å", "from_the_defect_Å": 1.54, "in_the_perfect_film": "O at 1.81, 1.85, 1.89 and 1.91 Å; nearest metal Ga at 3.05 Å", "moved_from_there_Å": 0.39, "initial-state_shift_in_r²SCAN_eV": -0.22, "of_which_the_change_from_the_perfect_film_eV": -0.12, "shift_with_the_hole_eV": {"r²SCAN": -0.33, "LAK": -0.34, "HSE06": -0.35}}], "other_atoms_within_4_Å": {"columns": "the atom (and its neighbours), its distance from the defect in Å, its initial-state shift in r²SCAN, and the change in that from the perfect film, in eV", "rows": ["Ga 47 (5 O) 2.55 -0.11 -0.20", "O 92 (Ga3) 2.58 0.21 -0.11", "O 144 (InGa2, was InGa) 2.64 -0.31 0.17", "O 88 (Ga3) 2.65 -0.13 0.08", "O 161 (Ga3) 2.67 -0.15 -0.24", "O 152 (Ga3) 2.72 0.08 -0.13", "Ga 51 (4 O) 3.01 0.05 -0.04", "O 109 (InGa2) 3.08 -0.11 -0.12", "Ga 41 (5 O) 3.14 0.20 0.09", "O 177 (Ga3) 3.18 -0.48 -0.44", "Ga 46 (4 O) 3.32 0.43 -0.05", "Ga 70 (5 O) 3.33 -0.06 0.04", "O 155 (InGa2) 3.34 0.29 0.10", "Ga 37 (4 O) 3.36 0.19 0.05", "O 73 (Ga3) 3.51 0.86 0.10", "O 85 (InGa2) 3.52 -0.35 -0.02", "O 125 (InGa2) 3.55 0.54 0.17", "Ga 64 (4 O) 3.57 -0.23 -0.32", "O 81 (InGa3) 3.71 -0.36 -0.33", "Ga 44 (4 O) 3.77 0.04 -0.36"]}, "initial-state_shifts_in_r²SCAN_of_the_cell's_108_O": {"mean_change_from_the_perfect_film_of_the_13_within_4_Å_eV": -0.11, "greatest_eV": {"here": 0.86, "at_the_same_sites_in_the_perfect_film": 0.87}, "number_over_+0.8_eV": {"here": 2, "at_the_same_sites_in_the_perfect_film": 2}}, "rough_addition_to_the_shifts_beside_the_defect_if_it_were_alone,_with_no_background_or_free_carriers,_as_a_point_charge_in_the_film's_calculated_static_permittivity_eV": -0.2, "mean_seconds_for_one_hole_on_16_vCPUs,_with_the_last_two_starting_from_r²SCAN's_orbitals": {"the start in PBEsol": 315, "r²SCAN": 544, "LAK": 557, "HSE06": 2508}, "run_times": ["r²SCAN ground state, with core levels and field gradients, in VASP, 2 runs (180 to 181 atoms): 738 to 755 s each on 16 vCPUs (AMD EPYC).", "single points with a core hole in r²SCAN, then LAK, then HSE06, in VASP, 2 runs (181 atoms): 3,562 to 4,290 s each on 16 vCPUs (AMD EPYC).", "LAK ground state, with core levels and field gradients, in VASP (181 atoms): 900 s on 16 vCPUs (AMD EPYC).", "HSE06 ground state, with core levels and field gradients, in VASP (181 atoms): 3,067 s on 16 vCPUs (Intel Xeon)."]}